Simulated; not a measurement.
{"formula": "Sb5O7I", "space_group": "P2_1/c", "property": "the band gap in LAK, TASK, mTASK or HLE17, semilocal stand-ins for a hybrid", "method": {"name": "a meta-GGA made for gaps, starting from the crystal as relaxed in r²SCAN+rVV10", "program": "VASP 6.6.1", "settings": {"functional": "mTASK"}, "run_in": "mTASK", "in_general": "Each meta-GGA is self-consistent on the ground state's structure and magnetic order, without spin–orbit coupling. Against measured gaps, our mean signed errors for s–p semiconductors and for insulators over 4.5 eV were: TASK +0.1 and −0.5 eV, mTASK +0.4 and +0.5, LAK −0.2 and −2.4, HLE17 −0.3 and −1.7, and r²SCAN −0.6 and −2.5. All were low for oxides with empty d shells, and TASK averaged −0.7 in oxides and fluorides. VASP gives the levels, and our own scripts find the band edges. Any check in GPAW calls Libxc through a wrapper of our own for LAK and HLE17, and makes some of its PAW files afresh."}, "values": {"band_gap_in_mTASK_in_eV": 3.9, "excess_of_the_least_direct_gap_over_the_band_gap_in_mTASK_in_eV": 0}, "structure": {"cell": {"a": 6.77, "b": 12.652, "c": 13.475, "beta": 121.19}, "sites": [["Sb", "4e", 0.0424, 0.2363, 0.0963], ["Sb", "4e", 0.3268, 0.241, 0.4332], ["Sb", "4e", 0.3263, 0.5506, 0.0814], ["Sb", "4e", 0.3308, 0.548, 0.5721], ["Sb", "4e", 0.3441, 0.7438, 0.2581], ["O", "4e", 0.0189, 0.6116, 0.5025], ["O", "4e", 0.102, 0.6709, 0.0418], ["O", "4e", 0.3383, 0.2479, 0.5869], ["O", "4e", 0.3964, 0.6681, 0.4948], ["O", "4e", 0.4578, 0.633, 0.7147], ["O", "4e", 0.4754, 0.6164, 0.004], ["O", "4e", 0.4804, 0.1383, 0.2766], ["I", "4e", 0.0318, 0.0051, 0.7446]], "relaxed_in": "r²SCAN+rVV10", "starting_structure": "a measured one from the Crystallography Open Database"}, "notes_on_the_results": {"notes": ["Band gap in mTASK, by VASP, on the structure that r²SCAN+rVV10 gave: 3.90 eV, direct, at Γ.", "Band gap in r²SCAN+rVV10 itself, by our DFT code in the ground state: 2.98 eV, direct, at Γ."]}, "run_times": {"this_calculation": ["VASP, mTASK ground state and band-edge search (52 atoms, 12 k-points): 62 min on 16 vCPUs (AMD EPYC)."]}}